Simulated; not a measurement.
{"formula": "C9H4CoN2O4", "space_group": "P2_1/c", "property": "one free layer's structure and bands, and the energy to peel it off the crystal", "method": {"name": "r²SCAN+rVV10, with HSE06 for the gap that is marked so", "program": "dft", "known_error": "Layers with moments or a Hubbard U are all but untested against measurement, and in our tests of r²SCAN+rVV10 on others its exfoliation energies lay within the wide scatter of measurements for three crystals and 35% under the one measurement for a fourth, the gaps of 11 monolayers were on average a fifth narrower than tunnelling spectra give on a substrate (which itself narrows them), and the ionisation energies of three dichalcogenides were within 0.15 eV of the usual values on a substrate, so that with the narrow gaps their affinities came out 0.4 to 0.6 eV too large, while wide-gap BN's ionisation energy was 1.5 eV too small. Those tests were all without HSE06."}, "notes": ["The layers touch through hydrogen atoms and may be held by hydrogen bonds, which hold none of the crystals in our tests.", "X lies along the layer's a, and Y along its b.", "The layer's values leave out spin–orbit coupling.", "The free layer keeps the order of spins that it has within the crystal, and no other was tried.", "The shortest contact between the crystal's layers is O–H.", "The layer was relaxed with about 14 Å of vacuum between its images, keeping its symmetry, and wasn't tested for distortions or unstable vibrations. Its cell is converged to about 0.3% by its stress, with any steps made between relaxations in fixed cells.", "The space group and the ground state are the bulk crystal's, as are the sizes of the errors in the later notes, though their warnings about the method hold for the layer too.", "The remaining notes are on the crystal's structure and ground state.", "Without a U, the gap in r²SCAN+rVV10 of a compound with moments on an open d shell can be several times too narrow.", "r²SCAN+rVV10 can choose the wrong magnetic order, or give one to a crystal that really has none."], "caution": "Some of these results are doubtful; see the notes after them.", "values": {"exfoliation_energy_meV_per_Å2": 28.3, "exfoliation_energy_meV_per_atom": 37, "layer_band_gap_eV": 1.88, "layer_gap_is_direct": null, "layer_least_direct_gap_eV": 1.92, "layer_least_direct_gap_at": "Γ", "layer_band_gap_hse06_eV": 4.22, "layer_ionisation_energy_eV": 5.29, "layer_electron_affinity_eV": 3.42, "layer_magnetic_order": "antiferromagnetic", "layer_thickness_between_outermost_nuclei_Å": 6.41, "layer_strain_when_freed_percent": {"least": -0.8, "greatest": -0.5}, "layer_spacing_in_the_crystal_Å": 7.46, "shortest_contact_between_layers_Å": 1.74}, "structure": {"free_layer": {"layer_group_in_its_standard_setting": "p2_1/b11", "cell": {"a": 5.885, "b": 17.32, "gamma": 90.0}, "columns": ["element", "x", "y", "height_Å", "moment_within_its_sphere_μB"], "atoms": [["Co", 0.7286, 0.2006, -0.511, 2.48], ["Co", 0.7714, 0.7006, -0.511, 2.48], ["Co", 0.2286, 0.2994, 0.511, -2.48], ["Co", 0.2714, 0.7994, 0.511, -2.48], ["C", 0.1506, 0.9415, -2.569, 0.0], ["C", 0.3494, 0.4415, -2.569, 0.0], ["C", 0.1032, 0.0195, -2.395, 0.0], ["C", 0.3968, 0.5195, -2.395, 0.0], ["C", 0.0952, 0.147, -2.332, 0.0], ["C", 0.4048, 0.647, -2.332, 0.0], ["C", 0.0439, 0.8045, -2.146, 0.0], ["C", 0.4561, 0.3045, -2.146, 0.0], ["C", 0.5069, 0.3892, -2.071, 0.0], ["C", 0.9931, 0.8892, -2.071, 0.0], ["C", 0.596, 0.5458, -1.759, 0.0], ["C", 0.904, 0.0458, -1.759, 0.0], ["C", 0.7103, 0.4149, -1.469, 0.0], ["C", 0.7897, 0.9149, -1.469, 0.0], ["C", 0.7436, 0.9931, -1.314, 0.0], ["C", 0.7564, 0.4931, -1.314, 0.0], ["C", 0.613, 0.8585, -1.053, 0.01], ["C", 0.887, 0.3585, -1.053, 0.01], ["C", 0.113, 0.6415, 1.053, -0.01], ["C", 0.387, 0.1415, 1.053, -0.01], ["C", 0.2436, 0.5069, 1.314, 0.0], ["C", 0.2564, 0.0069, 1.314, 0.0], ["C", 0.2103, 0.0851, 1.469, 0.0], ["C", 0.2897, 0.5851, 1.469, 0.0], ["C", 0.096, 0.9542, 1.759, 0.0], ["C", 0.404, 0.4542, 1.759, 0.0], ["C", 0.0069, 0.1108, 2.071, 0.0], ["C", 0.4931, 0.6108, 2.071, 0.0], ["C", 0.5439, 0.6955, 2.146, 0.0], ["C", 0.9561, 0.1955, 2.146, 0.0], ["C", 0.5952, 0.353, 2.332, 0.0], ["C", 0.9048, 0.853, 2.332, 0.0], ["C", 0.6032, 0.4805, 2.395, 0.0], ["C", 0.8968, 0.9805, 2.395, 0.0], ["C", 0.6506, 0.5585, 2.569, 0.0], ["C", 0.8494, 0.0585, 2.569, 0.0], ["O", 0.082, 0.7727, -3.205, 0.0], ["O", 0.418, 0.2727, -3.205, 0.0], ["O", 0.6088, 0.7919, -1.556, 0.0], ["O", 0.8912, 0.2919, -1.556, 0.0], ["O", 0.0499, 0.768, -0.973, 0.0], ["O", 0.4501, 0.268, -0.973, 0.0], ["O", 0.0328, 0.3816, -0.208, -0.03], ["O", 0.4672, 0.8816, -0.208, -0.03], ["O", 0.5328, 0.1184, 0.208, 0.03], ["O", 0.9672, 0.6184, 0.208, 0.03], ["O", 0.5499, 0.732, 0.973, 0.0], ["O", 0.9501, 0.232, 0.973, 0.0], ["O", 0.1088, 0.7081, 1.556, 0.0], ["O", 0.3912, 0.2081, 1.556, 0.0], ["O", 0.582, 0.7273, 3.205, 0.0], ["O", 0.918, 0.2273, 3.205, 0.0], ["N", 0.2184, 0.0858, -2.745, 0.0], ["N", 0.2816, 0.5858, -2.745, 0.0], ["N", 0.5945, 0.6262, -1.729, 0.03], ["N", 0.9054, 0.1262, -1.729, 0.03], ["N", 0.0945, 0.8738, 1.729, -0.03], ["N", 0.4055, 0.3738, 1.729, -0.03], ["N", 0.7184, 0.4142, 2.745, 0.0], ["N", 0.7816, 0.9142, 2.745, 0.0], ["H", 0.1291, 0.5901, -3.198, 0.0], ["H", 0.3709, 0.0901, -3.198, 0.0], ["H", 0.1956, 0.4213, -3.051, 0.0], ["H", 0.3044, 0.9214, -3.051, 0.0], ["H", 0.1511, 0.2054, -2.498, 0.0], ["H", 0.3489, 0.7054, -2.498, 0.0], ["H", 0.5867, 0.0122, -0.867, 0.0], ["H", 0.9133, 0.5122, -0.867, 0.0], ["H", 0.0867, 0.4878, 0.867, 0.0], ["H", 0.4133, 0.9878, 0.867, 0.0], ["H", 0.6511, 0.2946, 2.498, 0.0], ["H", 0.8489, 0.7946, 2.498, 0.0], ["H", 0.6956, 0.0787, 3.051, 0.0], ["H", 0.8044, 0.5787, 3.051, 0.0], ["H", 0.6291, 0.9099, 3.198, 0.0], ["H", 0.8709, 0.4099, 3.198, 0.0]], "relaxed_in": "r²SCAN+rVV10"}, "bulk_crystal": {"cell": {"a": 9.899, "b": 5.936, "c": 15.555, "beta": 122.48}, "sites": [["Co", "4e", 0.0808, 0.2217, 0.3273], ["C", "4e", 0.1287, 0.5926, 0.4681], ["C", "4e", 0.1854, 0.052, 0.7029], ["C", "4e", 0.2524, 0.6196, 0.8058], ["C", "4e", 0.3487, 0.0984, 0.04], ["C", "4e", 0.3503, 0.5028, 0.2901], ["C", "4e", 0.3788, 0.6019, 0.5964], ["C", "4e", 0.3803, 0.7074, 0.3439], ["C", "4e", 0.4693, 0.243, 0.5714], ["C", "4e", 0.472, 0.1525, 0.8179], ["O", "4e", 0.071, 0.0591, 0.7218], ["O", "4e", 0.1381, 0.6223, 0.7135], ["O", "4e", 0.1609, 0.0936, 0.6182], ["O", "4e", 0.2666, 0.0286, 0.3688], ["N", "4e", 0.1898, 0.098, 0.9591], ["N", "4e", 0.2364, 0.7172, 0.548], ["H", "4e", 0.0066, 0.6465, 0.4181], ["H", "4e", 0.2126, 0.6324, 0.0701], ["H", "4e", 0.4467, 0.084, 0.5323], ["H", "4e", 0.4497, 0.1921, 0.2757]], "relaxed_in": "r²SCAN+rVV10", "starting_structure": "a measured one from the Crystallography Open Database"}}, "ground_state": {"method": "r²SCAN+rVV10", "program": "dft", "energy_above_hull_meV_per_atom": 174, "magnetic_order": "antiferromagnetic"}, "notes_on_the_results": {"notes": ["The layer's gap comes out indirect, with its valence top at Γ and its conduction bottom at X, but by under 0.1 eV, too little for the method to settle.", "In HSE06, by the DFT code, at the same positions and without spin–orbit coupling, the layer's gap is 4.22 eV. The crystal's gap in HSE06 is 4.06 eV."]}, "run_times": {"this_property": ["r²SCAN+rVV10 single point, 20 runs (80 atoms, spin-polarised): from 46 s to 91 s (both of those: 32 k-points) on 16 vCPUs, summing to 21 min.", "r²SCAN+rVV10 relaxation in a fixed cell, 9 runs (80 atoms, spin-polarised): from 95 s (32 k-points, 8 steps) to 3.3 min (8 k-points, cell with vacuum, 11 steps) on 16 vCPUs (AMD EPYC), summing to 20 min.", "r²SCAN+rVV10 single point with band energies, 2 runs (80 atoms, 8 k-points, spin-polarised, cell with vacuum): 99 s (bands at 20 k-points) and 2.1 min (bands at 21 k-points) on 16 vCPUs.", "HSE06 single point with band energies, 2 runs (80 atoms, spin-polarised): 95 s (12 k-points, bands at 1 k-point) and 3.8 min (3 k-points, bands at 2 k-points, cell with vacuum) on 32 vCPUs.", "Together these used 15 vCPU-hours."]}}